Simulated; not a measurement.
{"formula": "CrRh2Ir", "space_group": "P4/mmm", "property": "optical response and colour of a metal", "method": {"name": "r²SCAN", "program": "dft", "known_error": "In our tests on 21 metals, its reflectance near 633 nm missed the measured one by 4 percentage points in the median, but by 19 to 28 in copper, TiN and AuAl₂, and in an earlier test by 38 in VN."}, "notes": ["The spectrum is that of independent particles, without local fields or spin–orbit coupling. The free electrons' damping isn't calculated, but taken as 0.1 eV. The transitions between bands are smeared by 0.1 eV, and their lifetimes, which would smooth peaks and dips, are left out.", "A reflectance is a flat surface's at normal incidence, and the colour is that of its mirror reflection in daylight. They and ε are means over polarisations. The film is free-standing and has that mean ε, and the sunlight is AM1.5G. The sphere is far smaller than the wavelength, and a value for a range is a mean over photon energy.", "These are the figures of the magnetic order that is given, and can change much with that order. The plasma energy and colour can be far off if the moments are false.", "The lowest plasmon is taken as the first energy at which ε₁ rises through zero with an ε₂ under 2, or under 5 if that zero is sharp. The strongest peak of energy loss can lie far higher. Over 8 eV ε₁ often grazes zero, so the plasmon can be many eV wide, and another zero could have counted. Its energy hasn't been tested against measurement.", "The remaining notes are on the crystal's structure and ground state.", "r²SCAN puts the magnetic metals Cr, Fe and Co too low in energy beside many of their compounds, so one that has been made can seem unstable, most of all where that element is among its competing phases.", "r²SCAN can give a metal moments that are too large, or that the real one lacks, and can choose the wrong order."], "caution": "The crystal's structure or ground state is in some doubt; see the notes after the results.", "structure": {"cell": {"a": 3.785, "c": 3.807}, "sites": [["Cr", "1a", 0, 0, 0], ["Rh", "2e", 0, 0.5, 0.5], ["Ir", "1c", 0.5, 0.5, 0]], "relaxed_in": "r²SCAN", "starting_structure": "a calculated one from the Open Quantum Materials Database"}, "values": {"unscreened_plasma_energy_of_free_electrons_eV": 6.78, "polarisation_of_plasmon_and_onset": "none, as they are those of the mean ε", "lowest_plasmon_eV": 9.39, "interband_onset_eV": null, "reflectance_percent": {"450 nm": 69, "550 nm": 72, "633 nm": 73, "650 nm": 74}, "permittivity_at_633_nm": {"ε1": -20, "ε2": 32}, "interband_ε2": {"0.5 eV": 143, "0.75 eV": 104, "1 eV": 69, "1.25 eV": 50, "1.5 eV": 42, "2 eV": 30, "3 eV": 17, "5 eV": 6.4}, "plasmonic_quality_−ε1/ε2_at_633_nm": 0.63, "colour_CIELAB": {"L*": 88, "a*": 0, "b*": 2, "C*": 2}, "sunlight_absorbed_by_an_opaque_piece_percent": 24, "daylight_through_a_10_nm_film_percent": 12, "width_of_hyperbolic_range_eV": 0.0, "absorption_of_a_small_sphere_in_water_um2_per_um3": {"400 to 700 nm": 9.1, "700 to 1350 nm": 2.2}, "mean_interband_ε2_from_800_to_2500_nm": 77}, "ground_state": {"method": "r²SCAN", "program": "dft", "energy_above_hull_meV_per_atom": 6, "magnetic_order": "antiferromagnetic", "kind_of_order_is_decided_in_this_method": false}, "notes_on_the_results": {"notes": ["With the transitions between bands, the lowest plasmon lies at 9.39 eV, where the mean ε₁ rises through zero and ε₂, with the free electrons' part, is 1.9.", "The mean ε₂ of the transitions between bands is already over 1 at 0.3 eV, the lowest energy that is looked at, so no onset is given. A clear window, in which it stays under 1 just above the plasmon, is looked for only where the plasmon lies under 5 eV.", "The absorption of a small sphere of it in water has no strong, clear peak between 0.5 and 5 eV, but rises to 60 μm² per μm³ by 5 eV. The sphere's plasmon needs ε₁ near −3.5 and a small ε₂.", "The remaining notes are on the crystal's structure and ground state.", "The magnetic order is undecided, since the lowest states are too close to rank with confidence."]}, "run_times": {"this_property": ["r²SCAN single point with independent-particle optics (8 atoms, 2,025 k-points, 143 bands, k·p interpolation between the k-points, spin-polarised): 2.0 min on 16 vCPUs (AMD EPYC)."]}}